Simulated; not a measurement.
{"formula": "C18H16O5S", "space_group": "P-1", "property": "electric field gradients and quadrupole couplings", "method": {"name": "r²SCAN+rVV10", "program": "dft", "known_error": "In our tests on 74 crystals, 83 quadrupole couplings of various elements lay typically 10% from the measured ones, and within 25% four times in five, though small ones can be far off."}, "notes": ["The gradients are for atoms at rest. Vzz is the tensor's principal value of largest size. A coupling is the size of eQVzz/h, for the isotope's tabulated quadrupole moment Q (Stone, IAEA, INDC(NDS)-0833, 2021). A site's number counts its element's sites in the structure's order.", "Our tests had no ²H. Where water or a CH₃, NH₃ or NH₄ group turns, a measured coupling is an average, and can be far smaller.", "The remaining notes are on the crystal's structure and ground state.", "In a crystal of molecules, the gap in r²SCAN+rVV10 was typically 35 to 45% narrower than by G₀W₀ in our tests."], "caution": "Some of these results are doubtful; see the notes after them.", "structure": {"cell": {"a": 4.896, "b": 12.189, "c": 13.542, "alpha": 69.95, "beta": 84.88, "gamma": 78.08}, "sites": [["C", "2i", -0.0101, 0.2202, 0.3425], ["C", "2i", 0.0089, 0.3457, 0.4457], ["C", "2i", 0.0921, 0.1837, 0.9104], ["C", "2i", 0.1156, 0.6749, 0.6333], ["C", "2i", 0.1288, 0.6053, 0.8713], ["C", "2i", 0.1414, 0.808, 0.7371], ["C", "2i", 0.1993, 0.922, 0.7129], ["C", "2i", 0.221, 0.722, 0.8353], ["C", "2i", 0.2116, 0.1386, 0.4], ["C", "2i", 0.2354, 0.2646, 0.5004], ["C", "2i", 0.2895, 0.7693, 0.2911], ["C", "2i", 0.3367, 0.1605, 0.4771], ["C", "2i", 0.3576, 0.9477, 0.7788], ["C", "2i", 0.3729, 0.593, 0.6846], ["C", "2i", 0.3563, 0.1117, 0.0637], ["C", "2i", 0.3807, 0.7486, 0.9011], ["C", "2i", 0.3666, 0.2935, 0.5804], ["C", "2i", 0.4571, 0.8597, 0.8718], ["H", "2i", -0.02, 0.7293, 0.1469], ["H", "2i", 0.0713, 0.574, 0.5353], ["H", "2i", 0.0822, 0.8537, 0.0446], ["H", "2i", 0.086, 0.3888, 0.1494], ["H", "2i", 0.1322, 0.9891, 0.6384], ["H", "2i", 0.1501, 0.5631, 0.9563], ["H", "2i", 0.1375, 0.8497, 0.2564], ["H", "2i", 0.2098, 0.121, 0.8739], ["H", "2i", 0.1901, 0.6925, 0.3287], ["H", "2i", 0.2902, 0.0589, 0.3803], ["H", "2i", 0.4157, 0.034, 0.757], ["H", "2i", 0.4387, 0.752, 0.2311], ["H", "2i", 0.4676, 0.534, 0.6409], ["H", "2i", 0.4393, 0.6825, 0.9769], ["H", "2i", 0.5258, 0.6422, 0.6943], ["H", "2i", 0.4836, 0.901, 0.4824], ["O", "2i", 0.2733, 0.2041, 0.9776], ["O", "2i", 0.2841, 0.0163, 0.0873], ["O", "2i", 0.2978, 0.3861, 0.5992], ["O", "2i", 0.3777, 0.5384, 0.1381], ["O", "2i", 0.428, 0.7939, 0.3687], ["S", "2i", 0.334, 0.4923, 0.819]], "relaxed_in": "r²SCAN+rVV10", "starting_structure": "a measured one from the Crystallography Open Database"}, "values": {"sites": {"C1": {"Vzz_1e21_V_per_m2": 2.93, "asymmetry": 0.27}, "C2": {"Vzz_1e21_V_per_m2": 3.42, "asymmetry": 0.16}, "C3": {"Vzz_1e21_V_per_m2": 5.06, "asymmetry": 0.07}, "C4": {"Vzz_1e21_V_per_m2": 2.43, "asymmetry": 0.47}, "C5": {"Vzz_1e21_V_per_m2": 1.85, "asymmetry": 0.53}, "C6": {"Vzz_1e21_V_per_m2": 2.63, "asymmetry": 0.37}, "C7": {"Vzz_1e21_V_per_m2": 2.73, "asymmetry": 0.22}, "C8": {"Vzz_1e21_V_per_m2": 2.47, "asymmetry": 0.45}, "C9": {"Vzz_1e21_V_per_m2": 2.88, "asymmetry": 0.11}, "C10": {"Vzz_1e21_V_per_m2": 2.03, "asymmetry": 0.79}, "C11": {"Vzz_1e21_V_per_m2": 5.11, "asymmetry": 0.05}, "C12": {"Vzz_1e21_V_per_m2": 3.16, "asymmetry": 0.12}, "C13": {"Vzz_1e21_V_per_m2": 3.24, "asymmetry": 0.06}, "C14": {"Vzz_1e21_V_per_m2": 1.88, "asymmetry": 0.72}, "C15": {"Vzz_1e21_V_per_m2": -3.26, "asymmetry": 0.95}, "C16": {"Vzz_1e21_V_per_m2": 3.46, "asymmetry": 0.15}, "C17": {"Vzz_1e21_V_per_m2": -3.37, "asymmetry": 0.92}, "C18": {"Vzz_1e21_V_per_m2": 2.33, "asymmetry": 0.61}, "H1": {"Vzz_1e21_V_per_m2": 2.74, "asymmetry": 0.11, "isotope": "2H", "quadrupole_coupling_size_MHz": 0.19, "highest_NQR_line_MHz": 0.147}, "H2": {"Vzz_1e21_V_per_m2": 2.74, "asymmetry": 0.05, "isotope": "2H", "quadrupole_coupling_size_MHz": 0.189, "highest_NQR_line_MHz": 0.144}, "H3": {"Vzz_1e21_V_per_m2": 2.76, "asymmetry": 0.1, "isotope": "2H", "quadrupole_coupling_size_MHz": 0.19, "highest_NQR_line_MHz": 0.148}, "H4": {"Vzz_1e21_V_per_m2": 2.63, "asymmetry": 0.01, "isotope": "2H", "quadrupole_coupling_size_MHz": 0.182, "highest_NQR_line_MHz": 0.137}, "H5": {"Vzz_1e21_V_per_m2": 2.84, "asymmetry": 0.07, "isotope": "2H", "quadrupole_coupling_size_MHz": 0.196, "highest_NQR_line_MHz": 0.151}, "H6": {"Vzz_1e21_V_per_m2": 2.67, "asymmetry": 0.04, "isotope": "2H", "quadrupole_coupling_size_MHz": 0.185, "highest_NQR_line_MHz": 0.14}, "H7": {"Vzz_1e21_V_per_m2": 2.77, "asymmetry": 0.11, "isotope": "2H", "quadrupole_coupling_size_MHz": 0.192, "highest_NQR_line_MHz": 0.149}, "H8": {"Vzz_1e21_V_per_m2": 2.76, "asymmetry": 0.09, "isotope": "2H", "quadrupole_coupling_size_MHz": 0.191, "highest_NQR_line_MHz": 0.147}, "H9": {"Vzz_1e21_V_per_m2": 2.71, "asymmetry": 0.09, "isotope": "2H", "quadrupole_coupling_size_MHz": 0.187, "highest_NQR_line_MHz": 0.145}, "H10": {"Vzz_1e21_V_per_m2": 2.9, "asymmetry": 0.07, "isotope": "2H", "quadrupole_coupling_size_MHz": 0.2, "highest_NQR_line_MHz": 0.154}, "H11": {"Vzz_1e21_V_per_m2": 2.86, "asymmetry": 0.03, "isotope": "2H", "quadrupole_coupling_size_MHz": 0.198, "highest_NQR_line_MHz": 0.15}, "H12": {"Vzz_1e21_V_per_m2": 2.73, "asymmetry": 0.1, "isotope": "2H", "quadrupole_coupling_size_MHz": 0.189, "highest_NQR_line_MHz": 0.146}, "H13": {"Vzz_1e21_V_per_m2": 2.7, "asymmetry": 0.05, "isotope": "2H", "quadrupole_coupling_size_MHz": 0.187, "highest_NQR_line_MHz": 0.142}, "H14": {"Vzz_1e21_V_per_m2": 2.73, "asymmetry": 0.06, "isotope": "2H", "quadrupole_coupling_size_MHz": 0.189, "highest_NQR_line_MHz": 0.144}, "H15": {"Vzz_1e21_V_per_m2": 2.69, "asymmetry": 0.02, "isotope": "2H", "quadrupole_coupling_size_MHz": 0.186, "highest_NQR_line_MHz": 0.14}, "H16": {"Vzz_1e21_V_per_m2": 2.93, "asymmetry": 0.05, "isotope": "2H", "quadrupole_coupling_size_MHz": 0.203, "highest_NQR_line_MHz": 0.154}, "O1": {"Vzz_1e21_V_per_m2": 15.5, "asymmetry": 0.35, "Vzz_axis": "at 34° to its shortest bond (to C)", "isotope": "17O", "quadrupole_coupling_size_MHz": 9.57, "highest_NQR_line_MHz": 2.81}, "O2": {"Vzz_1e21_V_per_m2": -14.7, "asymmetry": 0.02, "Vzz_axis": "at 89° to its shortest bond (to C)", "isotope": "17O", "quadrupole_coupling_size_MHz": 9.11, "highest_NQR_line_MHz": 2.73}, "O3": {"Vzz_1e21_V_per_m2": -14.8, "asymmetry": 0.01, "Vzz_axis": "at 89° to its shortest bond (to C)", "isotope": "17O", "quadrupole_coupling_size_MHz": 9.16, "highest_NQR_line_MHz": 2.75}, "O4": {"Vzz_1e21_V_per_m2": 15.6, "asymmetry": 0.32, "Vzz_axis": "towards a neighbouring S", "isotope": "17O", "quadrupole_coupling_size_MHz": 9.66, "highest_NQR_line_MHz": 2.84}, "O5": {"Vzz_1e21_V_per_m2": 15.5, "asymmetry": 0.38, "Vzz_axis": "at 35° to its shortest bond (to C)", "isotope": "17O", "quadrupole_coupling_size_MHz": 9.59, "highest_NQR_line_MHz": 2.8}, "S": {"Vzz_1e21_V_per_m2": -18.5, "asymmetry": 0.2, "isotope": "33S", "quadrupole_coupling_size_MHz": 31.0, "highest_NQR_line_MHz": 15.6}}}, "ground_state": {"method": "r²SCAN+rVV10", "program": "dft", "energy_above_hull_meV_per_atom": 203, "magnetic_order": "none"}, "notes_on_the_results": {"notes": ["By Löwdin's projections, O1's p orbital along the axis of Vzz holds 1.27 electrons, and the two across it 1.71 each on average; O4's p orbital along the axis of Vzz holds 1.38 electrons, and the two across it 1.79 each on average; O5's p orbital along the axis of Vzz holds 1.27 electrons, and the two across it 1.71 each on average. These counts move charge from anions to cations, so they compare only between sites with like neighbours, and to about 0.03 electron. In our tests such counts followed large changes of a gradient, but not always those of about 10%.", "Where the asymmetry is near 1, Vzz's sign and axis say little."]}, "run_times": {"this_property": ["r²SCAN+rVV10 single point with electric field gradients (80 atoms, 60 k-points): 26 s on 16 vCPUs (AMD EPYC).", "r²SCAN+rVV10 single point (80 atoms, 60 k-points): 39 s on 16 vCPUs (AMD EPYC).", "Together these used 17 vCPU-minutes."]}}